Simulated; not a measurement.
{"formula": "Ca8PdAu2", "space_group": "Cm", "property": "Bader charges", "method": {"name": "r²SCAN, with Bader's analysis of the density", "program": "our DFT code", "known_error": "In our tests on over 100 crystals, our DFT code's and VASP's mean charges of an element differed by 0.01 e in the median, and by about 0.3 e at most, in perchlorates, where our DFT code's match a calculation with all the electrons."}, "notes": ["Sites are numbered by element in the order of the structure's list, and are given only where an element's atoms differ by 0.05 e or more.", "A Bader charge is not an oxidation state: in a salt it's usually smaller, and in an alloy it also counts how the atoms share the space.", "Our own script averages the atoms' charges, and gives any maximum of the density on a bond between two like atoms of a non-metal or metalloid to those atoms.", "Electrons between the atoms, as in an electride, count as an atom's unless the density has a maximum there.", "The values leave out spin–orbit coupling."], "structure": {"cell": {"a": 8.865, "b": 13.166, "c": 6.456, "beta": 109.86}, "sites": [["Ca", "2a", 0, 0, 0], ["Ca", "2a", 0.2908, 0, 0.6217], ["Ca", "4b", 0.1366, 0.2936, 0.7935], ["Ca", "4b", 0.3493, 0.3703, 0.392], ["Ca", "4b", 0.435, 0.1326, 0.1854], ["Pd", "2a", 0.6395, 0, 0.0064], ["Au", "4b", 0.1528, 0.1851, 0.326]], "relaxed_in": "r²SCAN", "starting_structure": "a calculated one from the Alexandria database"}, "values": {"mean_charges_e": {"Ca": 1.09, "Pd": -2.88, "Au": -2.92}, "charges_of_unlike_sites_e": {"Ca1": 1.22, "Ca2": 1.22, "Ca3": 1.17, "Ca4": 0.9, "Ca5": 1.08}, "mean_basin_volumes_Å3": {"Ca": 21.9, "Pd": 57.9, "Au": 60.8}}, "ground_state": {"method": "r²SCAN", "program": "our DFT code", "energy_above_hull_meV_per_atom": 80, "magnetic_order": "none"}, "run_times": {"this_property": ["Our DFT code, r²SCAN single point with Bader charges (11 atoms, 270 k-points): 59 s on 16 vCPUs (Intel Xeon)."]}}